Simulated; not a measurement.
{"formula": "Zn2Ga2Al3", "space_group": "P-1", "property": "Bader charges", "method": {"name": "r²SCAN, with Bader's analysis of the density", "program": "our DFT code", "known_error": "In our tests on over 100 crystals, our DFT code's and VASP's mean charges of an element differed by 0.01 e in the median, and by about 0.3 e at most, in perchlorates, where our DFT code's match a calculation with all the electrons."}, "notes": ["A Bader charge is not an oxidation state: in a salt it's usually smaller, and in an alloy it also counts how the atoms share the space.", "Our own script averages the atoms' charges, and gives any maximum of the density on a bond between two like atoms of a non-metal or metalloid to those atoms.", "Electrons between the atoms, as in an electride, count as an atom's unless the density has a maximum there.", "The remaining notes are on the crystal's structure and ground state.", "The crystal's structure is within 0.1 Å of space group C2/m."], "values": {"mean_charges_e": {"Zn": -0.41, "Ga": -0.64, "Al": 0.7}, "mean_basin_volumes_Å3": {"Zn": 18.0, "Ga": 21.0, "Al": 13.8}}, "structure": {"cell": {"a": 4.684, "b": 4.894, "c": 6.147, "alpha": 106.16, "beta": 105.2, "gamma": 107.73}, "sites": [["Zn", "2i", 0.3807, 0.8803, 0.7618], ["Ga", "2i", 0.1214, 0.6218, 0.2443], ["Al", "1a", 0, 0, 0], ["Al", "2i", 0.2594, 0.2592, 0.5189]], "relaxed_in": "r²SCAN", "starting_structure": "a calculated one from the Alexandria database"}, "ground_state": {"method": "r²SCAN", "program": "our DFT code", "energy_above_hull_meV_per_atom": 93, "magnetic_order": "none"}, "run_times": {"this_property": ["Our DFT code, r²SCAN single point with Bader charges (7 atoms, 792 k-points): 30 s on 16 vCPUs (Intel Xeon)."]}}